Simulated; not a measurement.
{"formula": "V", "space_group": "Im-3m", "property": "the elastic constants, and the bulk, shear and Young's moduli", "method": {"name": "small strains, starting from the crystal as relaxed in rev-vdW-DF2", "program": "VASP 6.6.1", "run_in": "rev-vdW-DF2", "as_run": ["VASP strained the relaxed crystal, in rev-vdW-DF2."], "in_general": "The cell is strained slightly along each independent direction, its atoms are relaxed, and the elastic constants are read from the stresses, in the ground state's own method and magnetic order. The moduli are Hill's means for a dense polycrystal at 0 K. They say how a perfect crystal gives at first, and nothing of when it yields or breaks. Our DFT code, VASP or ABINIT gives the forces and stresses, and our own scripts fit the constants to them. Outside our DFT code they also relax the atoms, and they correct VASP's stress for its cutoff."}, "notes": ["VASP strained the relaxed crystal, in rev-vdW-DF2."], "caution": "Some of these results are doubtful; see the notes after them.", "structure": {"cell": {"a": 2.974}, "sites": [["V", "2a", 0, 0, 0]], "relaxed_in": "rev-vdW-DF2", "starting_structure": "a measured one from the Crystallography Open Database"}, "values": {"bulk_modulus_in_GPa": 190, "shear_modulus_in_GPa": 28, "Young's_modulus_in_GPa": 79}, "notes_on_the_results": {"notes": ["Elastic constants in GPa (atoms relaxed under strains of about 2%): C₁₁ = 275, C₁₂ = 147, C₄₄ = 14.5.", "A polycrystal, by Hill's mean: bulk modulus 190 GPa, shear modulus 27.6 GPa, Young's modulus 78.8 GPa, Poisson's ratio 0.43. The crystal is so anisotropic that the mean is only a rough guide, since Reuss's and Voigt's bounds put the shear modulus between 20.9 and 34.2 GPa."]}, "run_times": {"this_calculation": ["The learned potential PET-OMat, finite-difference Hessian to precondition DFT's relaxation, 2 runs (1 atom): 1 s each on 4 vCPUs (AMD EPYC).", "VASP, rev-vdW-DF2 relaxation in a fixed cell for the elastic constants, 2 runs (1 atom, 32×32×32 k-mesh, 1 step): 1.7 to 1.9 min each on 16 vCPUs (Intel Xeon).", "Together these used 57 vCPU-minutes."]}}